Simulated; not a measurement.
{"formula": "SrCaLa2Te4", "space_group": "P2/m", "property": "electric field gradients and quadrupole couplings", "method": {"name": "r²SCAN+rVV10", "program": "dft", "known_error": "In our tests on 74 crystals, 83 quadrupole couplings of various elements lay typically 10% from the measured ones, and within 25% four times in five, though small ones can be far off."}, "notes": ["The gradients are for atoms at rest. Vzz is the tensor's principal value of largest size. A coupling is the size of eQVzz/h, for the isotope's tabulated quadrupole moment Q (Stone, IAEA, INDC(NDS)-0833, 2021). A site's number counts its element's sites in the structure's order.", "Spin–orbit coupling is left out, which can move the gradients at and beside Te. In our tests it moved some heavy elements' by next to nothing, and Bi's in Bi₂Se₃ by over half."], "caution": "Some of these results are doubtful; see the notes after them.", "values": {"sites": {"Sr": {"Vzz_1e21_V_per_m2": 0.2, "asymmetry": 0.51, "isotope": "87Sr", "quadrupole_coupling_size_MHz": 1.5, "highest_NQR_line_MHz": 0.245}, "Ca": {"Vzz_1e21_V_per_m2": 0.06, "asymmetry": 0.03, "isotope": "43Ca", "quadrupole_coupling_size_MHz": 0.055, "highest_NQR_line_MHz": 0.012}, "La1": {"Vzz_1e21_V_per_m2": -0.46, "asymmetry": 0.74, "Vzz_axis": "at 51° to its shortest bond (to Te)", "isotope": "139La", "quadrupole_coupling_size_MHz": 2.29, "highest_NQR_line_MHz": 0.463}, "La2": {"Vzz_1e21_V_per_m2": -0.94, "asymmetry": 0.4, "Vzz_axis": "at 50° to its shortest bond (to Te)", "isotope": "139La", "quadrupole_coupling_size_MHz": 4.67, "highest_NQR_line_MHz": 0.985}, "Te1": {"Vzz_1e21_V_per_m2": -3.35, "asymmetry": 0.13}, "Te2": {"Vzz_1e21_V_per_m2": 3.32, "asymmetry": 0.19}}}, "structure": {"cell": {"a": 7.866, "b": 4.539, "c": 8.034, "beta": 109.02}, "sites": [["Sr", "1a", 0, 0, 0], ["Ca", "1e", 0.5, 0.5, 0], ["La", "1f", 0, 0.5, 0.5], ["La", "1g", 0.5, 0, 0.5], ["Te", "2m", 0.2575, 0, 0.756], ["Te", "2n", 0.255, 0.5, 0.2483]], "relaxed_in": "r²SCAN+rVV10", "starting_structure": "a calculated one from the Alexandria database"}, "ground_state": {"method": "r²SCAN+rVV10", "program": "dft", "energy_above_hull_meV_per_atom": 46, "magnetic_order": "none"}, "notes_on_the_results": {"notes": ["At La1, a coarser mesh of k-points changes the gradient by 8%.", "At Sr, Ca, Te1 and Te2, a coarser mesh of k-points may change the gradient by up to a quarter, or by 0.04 × 10²¹ V/m² where it is small."]}, "run_times": {"this_property": ["r²SCAN+rVV10 single point with electric field gradients, 2 runs (8 atoms): 24 s (686 k-points) and 42 s (1,458 k-points) on 16 vCPUs (AMD EPYC)."]}}